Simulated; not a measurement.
{"material": "amorphous Si₄₂Nb₃₂Ge₂₆ oxide", "nominal_atomic_percent": {"Ge": 8.23, "Nb": 10.13, "O": 68.35, "Si": 13.29}, "how_its_cells_were_made": "The learned potential PET-MAD-S 1.6 cooled 6 melts of about 98 atoms (starting temperature 3900 to 4300 K) at 85 to 94 K/ps, with its pressure corrected to DFT's, to 45% of their starting temperature, and then to 300 K in a few ps. VASP, in r²SCAN+rVV10 without spin, then relaxed each glass's atoms and volume at 0 K. Springs kept the hot anions from pairing. So fast a quench leaves more disorder than a real glass has, and the composition may really crystallise or unmix.", "cell": "Number 3 of 6. One cell's values scatter about the glass's.", "atoms_in_the_cell": {"Ge": 8, "Nb": 10, "O": 67, "Si": 13}, "structure": {"method": "A learned potential's quench, last relaxed in r²SCAN+rVV10 by our DFT code.", "cubic_cell_side_angstrom": 11.259, "positions_angstrom": {"Ge": [[8.63, 2.79, 3.5], [3.06, 5.35, 9.98], [5.68, 6.52, 8.26], [5.71, 2.89, 2.84], [9.01, 3.41, 10.05], [6.99, 4.36, 6.87], [2.06, 0.8, 0.44], [8.92, 6.65, 7.18]], "Nb": [[0.9, 7.04, 1.59], [1.66, 4.18, 4.94], [9.68, 5.81, 3.97], [11.2, 3.5, 1.65], [7.76, 9.0, 8.87], [8.12, 0.4, 10.4], [3.93, 8.71, 8.32], [2.06, 9.73, 5.97], [6.45, 7.16, 5.13], [1.17, 6.48, 7.76]], "O": [[7.24, 8.81, 1.68], [4.79, 7.22, 4.13], [2.02, 0.33, 5.58], [0.22, 9.62, 6.39], [6.68, 6.99, 9.74], [3.57, 10.08, 7.09], [9.97, 0.7, 10.07], [8.4, 9.46, 10.46], [5.2, 10.42, 1.46], [7.4, 6.83, 3.38], [2.51, 8.57, 4.6], [9.01, 7.55, 8.7], [10.2, 3.41, 0.05], [2.75, 11.23, 1.83], [0.16, 9.36, 9.0], [11.04, 0.46, 7.77], [8.23, 1.61, 4.73], [4.07, 6.61, 9.24], [3.06, 2.85, 5.23], [3.15, 3.74, 9.35], [8.69, 6.99, 5.41], [2.6, 7.3, 2.4], [11.11, 5.27, 4.9], [6.96, 2.63, 6.87], [4.7, 1.62, 2.23], [5.8, 2.7, 4.56], [1.88, 5.11, 6.89], [4.93, 4.37, 2.36], [4.43, 10.75, 3.94], [8.59, 4.92, 7.24], [3.14, 1.32, 10.4], [3.48, 5.36, 0.41], [2.12, 8.06, 7.28], [2.62, 5.83, 4.54], [9.11, 9.85, 7.65], [7.23, 11.09, 8.94], [6.94, 10.79, 3.39], [0.92, 2.19, 9.42], [6.27, 9.08, 5.25], [6.16, 0.36, 5.78], [8.56, 4.29, 4.44], [7.36, 2.87, 2.26], [7.92, 6.49, 0.78], [1.18, 2.16, 1.04], [10.74, 6.62, 7.16], [5.64, 9.08, 8.85], [0.75, 8.25, 0.12], [9.81, 2.82, 8.6], [5.45, 6.82, 1.51], [1.18, 3.77, 3.23], [0.77, 5.32, 1.04], [7.62, 0.08, 0.94], [4.68, 7.38, 7.02], [9.92, 4.86, 2.39], [1.48, 6.01, 9.59], [10.86, 7.23, 2.84], [0.8, 2.74, 6.07], [7.07, 7.27, 7.17], [7.74, 2.26, 10.38], [1.05, 10.84, 10.98], [2.8, 1.71, 7.69], [6.04, 4.86, 11.19], [6.28, 5.33, 5.56], [2.69, 9.12, 9.75], [8.4, 5.0, 9.92], [10.1, 2.31, 2.71], [5.89, 4.79, 8.17]], "Si": [[10.79, 1.56, 8.92], [10.68, 10.12, 7.74], [4.96, 5.33, 1.06], [5.92, 10.52, 4.63], [2.16, 1.85, 6.19], [3.19, 7.19, 3.93], [2.53, 2.25, 9.2], [1.16, 9.39, 10.29], [6.78, 10.33, 1.85], [4.25, 0.08, 2.41], [6.81, 1.81, 5.49], [7.28, 5.81, 10.71], [6.98, 7.25, 1.86]]}}, "density": {"method": "The volume that VASP's r²SCAN+rVV10 gave after the learned potential's quench.", "known_error": "It was 4% from the measured density (root mean square) in 45 oxide glasses and dense films.", "g_per_cm3": 3.43}, "thermal_conductivity": {"method": "Calculated by the harmonic theory of Allen and Feldman, in r²SCAN+rVV10 without spin, by our plane-wave PAW DFT code. That relaxed the cell's atoms again at its volume, to 0.003 eV/Å, and found its force constants by perturbation theory, at 500 eV and Γ. They were interpolated to 4×4×4 wavevectors, with the long-ranged forces of the Born charges. A mode's diffusivity sums its couplings to the others by the heat flux, and we gave that sum's delta function a Gaussian's standard deviation of 1.3 meV, which is four spacings of the lower half of the modes. The modes have Bose–Einstein statistics, and the structure is frozen at every temperature. Anharmonicity, the long free paths of sound waves, any electrons' heat and a film's interfaces are left out.", "known_error": "It usually reads low, and it failed its check on films. For about 55 bulk oxide glasses at room temperature, it gave a median 0.8 of the measured value, and 0.65 to 1.1 for eight in ten. About a quarter of those were measured as diffusivities, which we multiplied by our own heat capacities. For 19 oxide and nitride films the median was 0.8 too, but that range was 0.5 to 1.6, and it predicted the changes between one laboratory's films no better than assuming none. In–Zn and In–Ga–Zn oxides read 0.45 to 0.75, and no oxide of Hf or Zr could be checked. Other temperatures are nearly unchecked, and the cold values can be much lower still, as Si₃N₄'s was at 100 K.", "at_300_k_w_per_m_k": 0.631, "along_x_y_and_z_at_300_k_w_per_m_k": [0.568, 0.723, 0.602], "by_temperature_w_per_m_k": {"100 K": 0.345, "150 K": 0.459, "200 K": 0.535, "250 K": 0.589, "300 K": 0.631, "400 K": 0.688, "500 K": 0.725, "600 K": 0.748}}, "dielectric_response": {"method": "Perturbation theory in r²SCAN+rVV10 by our DFT code, on a shifted 2×2×2 mesh, with the ions' part from the harmonic modes at Γ. One soft mode can dominate that part in a cell.", "known_error": "These weren't themselves checked against measurements. In 356 oxide cells both constants were a median 2% above those of a method in VASP, whose static constant erred by about 25% against measured oxides. That one was 1.6 to 1.8 times too high for five of nine films with much La or Zr, and only 0.4 to 0.6 of the four highest measured constants, those of Nb₂O₅, SrTa₂O₆, LaLuO₃ and a bismuth borate.", "electronic_dielectric_constant": 3.02, "static_dielectric_constant": 7.91, "mean_born_charges_e": {"Ge": 3.51, "Nb": 5.2, "O": -1.88, "Si": 3.55}}, "run_times": ["r²SCAN+rVV10 relaxation, perturbation theory with a field and Allen–Feldman sums in our DFT code (98 atoms): 624 s on 16 vCPUs (AMD EPYC)."]}